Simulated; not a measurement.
{"formula": "PrNiZn", "space_group": "P-62m", "property": "orbital make-up of the electronic states", "method": {"name": "r²SCAN, with Löwdin's projections of the states", "program": "our DFT code", "known_error": "In our tests on 61 crystals, our DFT code and VASP agreed within 0.05 eV on a centre and 1 point on a share nine times in ten, but another choice of orbitals often changes a share by 10 to 60% of itself, and typically moves a centre by 0.1 eV, or by 0.3 for an early metal's d and 0.7 for a metal's p."}, "notes": ["Our DFT code projects the states on free atoms' orbitals, made orthogonal by Löwdin's method, and our own script averages over energy, so counts and shares are approximate.", "A shell's centre is the mean energy of the middle 80% of its filled states, over all its element's atoms, and its marks are the means around their 10% and 90% points. Its count includes its share of the bonds, so a formally empty shell has one too.", "In our tests against measurement (in arXiv:1505.05245 and arXiv:2007.11150), r²SCAN put the d states of Zn and Cd 1.6 to 3.2 eV too high.", "Energies are from the Fermi level, and states are counted down to −12 eV, or −17 for Pr 5d and Zn 3d. A shell may have gaps between its marks, so its centre is a mean and needn't be a level. Weight in a distant band can pull a mark far out, and the centre too.", "Densities of states are of both spins, and are converged to about 5%, except beside narrow peaks and in dips. Those at the Fermi level are averaged over about 0.1 eV, so beside a steep edge they take in its tail.", "The rest of the states lies in shells that aren't named, such as most elements' outer s, or in no orbital, as between the atoms. Most metals' empty p shells aren't projected on, so their neighbours' counts and shares take in part of that weight.", "The d shell of Pr is wide enough to take in part of the neighbours' states, so its weight in the filled states and at the Fermi level can be too high.", "The remaining notes are on the crystal's structure and ground state.", "Pr is calculated as trivalent, with its 4f electrons held in the core, so their moment and levels are left out. Its PAW file is pslibrary's, regenerated with an added f projector that was set by agreement with VASP."], "structure": {"cell": {"a": 7.193, "c": 3.866}, "sites": [["Pr", "3f", 0.416, 0, 0], ["Ni", "1a", 0, 0, 0], ["Ni", "2d", "1/3", "2/3", 0.5], ["Zn", "3g", 0.7724, 0, 0.5]], "relaxed_in": "r²SCAN", "starting_structure": "a calculated one from the Materials Project"}, "values": {"filled_shells": {"Pr 5d": {"electrons_per_atom": 2.7, "centre_eV": -2.12, "lower_mark_eV": -4.6, "upper_mark_eV": -0.3}, "Ni 3d": {"electrons_per_atom": 9.0, "centre_eV": -1.74, "lower_mark_eV": -2.4, "upper_mark_eV": -1.1}, "Zn 3d": {"electrons_per_atom": 10.0, "centre_eV": -7.21, "lower_mark_eV": -7.4, "upper_mark_eV": -7.0}}, "states_at_the_fermi_level_per_eV_per_atom": 0.66, "mean_states_per_eV_per_atom_in_ranges_from_the_fermi_level": {"−1.5 to 0 eV": 0.84, "−0.3 to 0 eV": 0.68, "0 to 0.3 eV": 0.61, "0 to 1.5 eV": 0.67}, "shares_at_the_fermi_level_percent": {"Pr 5d": 45, "Ni 3d": 22, "the rest": 33}, "states_at_the_fermi_level_per_eV_per_atom_of_its_element": {"Pr 5d": 0.89, "Ni 3d": 0.43, "Zn 3d": 0.009}}, "ground_state": {"method": "r²SCAN", "program": "our DFT code", "energy_above_hull_meV_per_atom": 10, "magnetic_order_without_4f_moments": "none"}, "notes_on_the_results": {"notes": ["Within 1.5 eV of the Fermi level the density of states, per eV and atom and averaged over about 0.1 eV, is highest (3.89) at the lower end of that range. Within 1.5 eV of the Fermi level it is lowest (0.28) at the upper end of that range."]}, "run_times": {"this_property": ["Our DFT code, r²SCAN single point with density of states (9 atoms, 324 k-points, 2,057-point k-mesh for the density of states): 38 s on 16 vCPUs (AMD EPYC)."]}}